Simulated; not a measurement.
{"series": "Rh adatoms on faces of Fe", "what_changes": "the face", "about": "These values are gathered from the members' own records, and the series may have further members that aren't given here. A pair of members is compared in the methods that have both. The methods disagree on it if two put it in opposite orders, each by more than any stated margin, and it's otherwise too close to tell if one is within that margin. Signs are counted likewise. A percentage is null where the mean size is within the margin. Agreement between methods doesn't show that they're right.", "quantities": [{"quantity": "barrier for hopping, in the easiest direction, in eV", "methods_and_checks": ["Plane-wave PAW in the DFT code. Sites and paths were searched on a learned potential that was corrected to each member's first method, and were converged in every semilocal one, while any hybrid's values are single points. A barrier for hopping is the highest saddle on the lowest route that was found from the adatom's lowest site to a copy of it, less that site's energy. On flat faces, mostly of metals, r²SCAN+rVV10's barriers have a median error of 26% against 87 measurements, which misses our mark of 20%."], "members": [{"member": "Fe(100)", "RPBE": 1.202, "r²SCAN+rVV10": 1.454}, {"member": "Fe(110)", "RPBE": 0.355, "r²SCAN+rVV10": 0.384}], "agreement": {"margin": 0.02, "r²SCAN+rVV10 against RPBE": {"on_each_member's_sign": {"agree": 2, "disagree": 0}, "on_each_pair's_order": {"agree": 1, "disagree": 0}, "mean_difference": 0.141, "mean_absolute_difference_as_percent_of_the_mean_size": 18.0, "mean_absolute_difference_in_changes_between_members_as_percent_of_their_mean_size": 26.3}}}, {"quantity": "adsorption energy, in eV", "methods_and_checks": ["Plane-wave PAW in the DFT code. Sites and paths were searched on a learned potential that was corrected to each member's first method, and were converged in every semilocal one, while any hybrid's values are single points. An adsorption energy is from the clean slab and the free atom, and is negative where the atom binds. Against 26 measured adsorption energies of metal atoms, nearly all on metals, r²SCAN+rVV10's median error is 26% (0.53 eV; always guessing the measured median gives 15%), and it binds too strongly in 21. That misses our mark of 10%."], "members": [{"member": "Fe(100)", "RPBE": -5.255, "r²SCAN+rVV10": -5.931}, {"member": "Fe(110)", "RPBE": -4.845, "r²SCAN+rVV10": -5.753}], "agreement": {"margin": 0.02, "r²SCAN+rVV10 against RPBE": {"on_each_member's_sign": {"agree": 2, "disagree": 0}, "on_each_pair's_order": {"agree": 1, "disagree": 0}, "mean_difference": -0.792, "mean_absolute_difference_as_percent_of_the_mean_size": 15.7, "mean_absolute_difference_in_changes_between_members_as_percent_of_their_mean_size": 56.6}}}]}